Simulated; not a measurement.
{"formula": "Nb2AlC", "space_group": "P6_3/mmc", "property": "the optical frequencies, with the atoms that move in each", "method": {"name": "lattice dynamics at Γ, starting from the crystal as relaxed in HSE06", "program": "our DFT code", "run_in": "HSE06", "as_run": ["Our DFT code calculated the vibrations at Γ from displacements in HSE06, for the relaxed crystal. No second code here has checked a metal's vibrations in a hybrid."], "in_general": "The harmonic frequencies at the zone centre of the primitive cell are calculated in the ground state's own method and magnetic order, for a metal or an insulator. They leave out the longitudinal shift, anharmonicity and the rest of the zone, so they can't show that a crystal is stable. Against 15 or more crystals' measurements, r²SCAN's and HSE06's highest frequency was typically 2 or 3% off, more if soft. Our DFT code gives the force constants, or VASP the forces on displaced atoms, from which our own scripts take them. The scripts impose the crystal's symmetry and the acoustic sum rule, and find the modes."}, "notes": ["Our DFT code calculated the vibrations at Γ from displacements in HSE06, for the relaxed crystal. No second code here has checked a metal's vibrations in a hybrid."], "structure": {"cell": {"a": 3.107, "c": 13.821}, "sites": [["Nb", "4f", "1/3", "2/3", 0.5879], ["Al", "2c", "1/3", "2/3", 0.25], ["C", "2a", 0, 0, 0]], "relaxed_in": "HSE06", "starting_structure": "a calculated one from the Materials Project"}, "values": {"lowest_optical_vibration_at_Γ_in_cm⁻¹": 86, "highest_vibration_at_Γ_without_the_longitudinal_shift_in_cm⁻¹": 665}, "notes_on_the_results": {"notes": ["Optical vibrations at Γ in cm⁻¹, each with the element that has the largest share of its kinetic energy: 86 (×2, 94% Nb), 126 (94% Nb), 152 (×2, 59% Al), 185 (×2, 88% Al), 187 (×2, 100% Nb), 201 (×2, 59% Nb), 226 (75% Nb), 247 (100% Nb), 348 (75% Al), 349 (88% Al), 643 (94% C), 646 (94% C), 664 (×2, 94% C), 665 (×2, 94% C).", "Each element's frequency in cm⁻¹, if one of its atoms moved in every primitive cell, all in step, with the other atoms held, as a root mean square over sites and directions: Nb 196, Al 235 and C 640. That leaves out the forces between an atom and its own copies, the nearest 3.1 Å away, so an atom that moved alone could be far faster. The root mean square of all the frequencies at Γ, with the three acoustic ones as zero, is 368 cm⁻¹."]}, "run_times": {"this_calculation": ["Our DFT code, HSE06 finite-difference Γ-point phonons with their ground state (8 atoms, 1,024 k-points): 9.5 min on 32 vCPUs (AMD EPYC).", "Our DFT code, r²SCAN single point with band energies (8 atoms, 507 k-points, bands at 164 k-points): 25 s on 4 vCPUs (Intel Xeon).", "Together these used 5.1 vCPU-hours."]}}